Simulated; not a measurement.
{"formula": "MgF2", "space_group": "Pbcn", "property": "point defect", "of": {"defect": "Y on Mg's site"}, "method": {"name": "HSE06 supercell at one k-point, with the atoms held where r²SCAN left them after a search in PBEsol, and corrected for its size", "program": "VASP 6.6.1, with our DFT code for the band gap and the permittivities, and pydefect 0.10.1 for the correction", "known_error": "Twenty donors' levels were 0.13 eV from measured ones on average, but the eight deeper than 0.1 eV were 0.3 off and the worst 1.2."}, "notes": ["Charges from +1 to −1 were calculated, in a supercell of 96 atoms whose images lie 10.7 Å apart. There, at one mean-value k-point, away from Γ, VASP relaxed ten defect structures with PBEsol, and then, with r²SCAN, the best at each charge that the defect held. A relaxation stops, often at its first step in the second functional, once it is predicted to gain under 4 meV more in the first or 8 meV in the second, and that gain is counted. One that runs out of steps may have up to 50 meV left. The size correction (after Kumagai and Oba) uses a static permittivity of 5.3 to 5.5 by axis.", "Only the nearest neighbours are listed, so longer bonds may be left out.", "The remaining notes are on the crystal's structure and ground state.", "The gap of a halide in r²SCAN is typically 25 to 35% too narrow, by our tests."], "caution": "Some of these results are doubtful; see the notes after them.", "values": {"host_band_gap_eV": 9.66, "stable_charges": [1, 0], "further_charges_may_be_stable": true, "transition_levels": [{"charges": "+1/0", "above_valence_band_eV": null, "below_conduction_band_eV": null}]}, "structure": {"cell": {"a": 4.582, "b": 5.554, "c": 5.045}, "sites": [["Mg", "4c", 0, 0.1565, 0.25], ["F", "8d", 0.2297, 0.1151, 0.5822]], "relaxed_in": "r²SCAN", "starting_structure": "a calculated one from the Materials Cloud three-dimensional crystals database, as copied in the data set Massive Atomic Diversity"}, "ground_state": {"method": "r²SCAN", "program": "our DFT code", "energy_above_hull_meV_per_atom": 7, "magnetic_order": "none"}, "notes_on_the_results": {"notes": ["VASP then ran HSE06 on two of the defect's structures and on the perfect cell, with the atoms held. Those are the states that were stable in r²SCAN or might become so, and the hybrid hasn't tested any other charge. The valence-band top is the perfect cell's highest level, moved by r²SCAN's step from its k-point to the true top, and the gap of 9.7 eV is HSE06's by our DFT code.", "As the Fermi level rises through the gap, the defect's charge goes from +1 to 0. (+1/0) isn't settled: at a charge of 0, the study in r²SCAN, with self-interaction taken out, traps its electron, and the hybrid binds it less than that study does, and by under 0.6 eV if at all, on a structure from that study. It isn't known whether the defect can turn negative.", "Counting from the valence-band top, the study from r²SCAN's energies, in the same gap, has (+1/0) at 7.71 eV. That study's energy at a charge of 0 isn't plain r²SCAN's, whose self-interaction tends to spread a carrier. The trapped electron's energy is taken from its orbital, as calculated in the same structure without that carrier. Not all of that study's levels are settled.", "At a charge of +1, it has 6 F at 2.10 to 2.22 Å, where Mg had 6 F at 1.96 to 2.02 Å.", "With self-interaction taken out, the study in r²SCAN traps an electron 1.95 eV from the conduction-band bottom, at a charge of 0. Methods can differ by half an eV or more on such a carrier, even on one structure.", "At a charge of −1 the extra electrons spread widely from each of the search's usual starting structures that settled in PBEsol, whose conduction band lies too low. So four distorted starting structures were relaxed again at a k-point where that band lies 0.91 eV higher. The lowest structure that kept those electrons localised was relaxed in r²SCAN at the usual k-point, and kept them there too.", "These further numbers aren't settled. A state at a charge of 0 isn't counted, since a carrier is bound less than in r²SCAN with its self-interaction taken out. If it is counted, then by HSE06's own states, at +1 and 0, (+1/0) lies 0.38 eV below the conduction-band bottom.", "No starting structure put a second electron into the first one's distortion, so a state with two may lie lower than any here, which would deepen its level or add one.", "HSE06 often makes so wide a gap too narrow, by a few tenths of an eV or, in the widest, by over 2 eV, so levels may lie further from one edge or both than is given, and one just inside the true gap may be missed.", "The remaining notes are on the crystal's structure and ground state.", "The crystal lies 7 meV per atom above another structure of this formula, one from the Materials Project in space group P4_2/mnm."]}, "run_times": {"this_property": ["Our DFT code, r²SCAN single point (12 atoms, 72 k-points): 3 s on 4 vCPUs (AMD EPYC 9R05).", "Our DFT code, HSE06 single point with band energies (12 atoms, 54 k-points, bands at 1 k-point): 17 s on 16 vCPUs (AMD EPYC).", "Our DFT code, r²SCAN single point with band energies (12 atoms, 192 k-points, bands at 4 k-points): 9 s on 4 vCPUs (AMD EPYC).", "Our DFT code, r²SCAN DFPT Γ-point phonons, permittivity and Born charges with their ground state (12 atoms, 72 k-points, further k-points of its own for the field's response): 13 s on 16 vCPUs (AMD EPYC).", "pydefect, finite-size charge corrections, 17 runs: 2 to 3 s each on 4 vCPUs (AMD EPYC), summing to 49 s.", "Its runs, timed or not, include those on the perfect crystal, and the semilocal search for the defect's structures."]}}